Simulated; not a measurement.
{"formula": "KLi2AcSb2", "space_group": "P-3m1", "property": "electric field gradients and quadrupole couplings", "method": {"name": "r²SCAN+rVV10", "program": "dft", "known_error": "In our tests on 74 crystals, 83 quadrupole couplings of various elements lay typically 10% from the measured ones, and within 25% four times in five, though small ones can be far off."}, "notes": ["The gradients are for atoms at rest. Vzz is the tensor's principal value of largest size. A coupling is the size of eQVzz/h, for the isotope's tabulated quadrupole moment Q (Stone, IAEA, INDC(NDS)-0833, 2021).", "Spin–orbit coupling is left out, which can move the gradients at and beside Sb. In our tests it moved some heavy elements' by next to nothing, and Bi's in Bi₂Se₃ by over half.", "We haven't compared a gradient at Ac with measurement, so the known error doesn't cover it.", "The remaining notes are on the crystal's structure and ground state.", "Without spin–orbit coupling, a narrow gap in r²SCAN+rVV10 of a compound of Sb, Te, Hg or Tl can be too wide as well as too narrow.", "With spin–orbit coupling a gap in r²SCAN+rVV10 is usually too narrow, so it needn't be nearer the real one than the gap without."], "values": {"sites": {"K": {"Vzz_1e21_V_per_m2": -1.02, "asymmetry": 0.0, "isotope": "39K", "quadrupole_coupling_size_MHz": 1.48, "highest_NQR_line_MHz": 0.741}, "Li": {"Vzz_1e21_V_per_m2": 0.25, "asymmetry": 0.0, "isotope": "7Li", "quadrupole_coupling_size_MHz": 0.238, "highest_NQR_line_MHz": 0.119}, "Ac": {"Vzz_1e21_V_per_m2": -0.1, "asymmetry": 0.0}, "Sb": {"Vzz_1e21_V_per_m2": 2.49, "asymmetry": 0.0, "Vzz_axis": "along c", "isotope": "121Sb", "quadrupole_coupling_size_MHz": 32.8, "highest_NQR_line_MHz": 9.83}}}, "structure": {"cell": {"a": 4.808, "c": 8.966}, "sites": [["K", "1a", 0, 0, 0], ["Li", "2d", "1/3", "2/3", 0.2363], ["Ac", "1b", 0, 0, 0.5], ["Sb", "2d", "1/3", "2/3", 0.725]], "relaxed_in": "r²SCAN+rVV10", "starting_structure": "a calculated one from the Alexandria database"}, "ground_state": {"method": "r²SCAN+rVV10", "program": "dft", "energy_above_hull_meV_per_atom": 0, "magnetic_order": "none"}, "notes_on_the_results": {"notes": ["By Löwdin's projections, Sb's p orbital along the axis of Vzz holds 1.46 electrons, and the two across it 1.45 each on average. These counts move charge from anions to cations, so they compare only between sites with like neighbours, and to about 0.03 electron. In our tests an imbalance of under 0.2 electron followed the gradient poorly."]}, "run_times": {"this_property": ["r²SCAN+rVV10 single point with electric field gradients (6 atoms, 243 k-points): 20 s on 4 vCPUs (Intel Xeon).", "r²SCAN+rVV10 single point (6 atoms, 243 k-points): 23 s on 4 vCPUs (Intel Xeon).", "Together these used 2.9 vCPU-minutes."]}}